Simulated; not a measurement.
{"series": "Ions by the loss of Me-amd from Ru(Me-amd)(CO)ₙ, in the gas", "what_changes": "the number of CO ligands, n", "about": "These values are gathered from the members' own records, and the series may have further members that aren't given here. A pair of members is compared in the methods that have both. The methods disagree on it if two put it in opposite orders, each by more than any stated margin, and it's otherwise too close to tell if one is within that margin. Signs are counted likewise. A percentage is null where the mean size is within the margin. Agreement between methods doesn't show that they're right.", "quantities": [{"quantity": "the threshold at 0 K of dissociative attachment, with the electron on what is lost, in eV", "methods_and_checks": ["A threshold is the least energy that an electron has to bring for the parts at rest, with no barrier or resonance calculated, and a negative one means that the step gives out energy. Single points in PySCF, in a triple-zeta basis with diffuse functions (quadruple zeta for CCSD(T)), on ωB97X-D3(BJ) structures, with a shared spin–orbit shift and, unless the value is vertical, zero-point energy. A member may never have been made. Each ion has the lowest form that any start reached. Other isomers weren't searched for, and may lie lower. Thresholds of attachment aren't checked against measurements."], "members": [{"member": "e⁻ + Ru(Me-amd) → Ru + Me-amd⁻", "note": "The doublet of Ru(Me-amd) lies too close to its quartet to be sure of its spin. One determinant may give only part of the spin–orbit lowering of the free Ru, so thresholds that produce it may be too high.", "ωB97M-V": 1.29, "PBE0-D3(BJ)": 1.1, "r²SCAN-D4": 1.14, "B2GP-PLYP-D3(BJ)": 1.19, "CCSD(T)": 1.15}, {"member": "e⁻ + Ru(Me-amd)(CO) → Ru(CO) + Me-amd⁻", "ωB97M-V": 1.74, "PBE0-D3(BJ)": 1.79, "r²SCAN-D4": 1.79, "B2GP-PLYP-D3(BJ)": 1.85}, {"member": "e⁻ + Ru(Me-amd)(CO)2 → Ru(CO)2 + Me-amd⁻", "ωB97M-V": 2.32, "PBE0-D3(BJ)": 2.39, "r²SCAN-D4": 2.35, "B2GP-PLYP-D3(BJ)": 2.25}], "agreement": {"margin": 0.05, "all methods": {"on_each_member's_sign": {"agree": 3, "disagree": 0}, "on_each_pair's_order": {"agree": 3, "disagree": 0}}, "PBE0-D3(BJ) against ωB97M-V": {"on_each_member's_sign": {"agree": 3, "disagree": 0}, "on_each_pair's_order": {"agree": 3, "disagree": 0}, "mean_difference": -0.0233, "mean_absolute_difference_as_percent_of_the_mean_size": 5.8, "mean_absolute_difference_in_changes_between_members_as_percent_of_their_mean_size": 25.2}, "r²SCAN-D4 against ωB97M-V": {"on_each_member's_sign": {"agree": 3, "disagree": 0}, "on_each_pair's_order": {"agree": 3, "disagree": 0}, "mean_difference": -0.0233, "mean_absolute_difference_as_percent_of_the_mean_size": 4.3, "mean_absolute_difference_in_changes_between_members_as_percent_of_their_mean_size": 19.4}, "B2GP-PLYP-D3(BJ) against ωB97M-V": {"on_each_member's_sign": {"agree": 3, "disagree": 0}, "on_each_pair's_order": {"agree": 3, "disagree": 0}, "mean_difference": -0.02, "mean_absolute_difference_as_percent_of_the_mean_size": 5.2, "mean_absolute_difference_in_changes_between_members_as_percent_of_their_mean_size": 20.4}}}, {"quantity": "the threshold at 0 K of dissociative ionisation, in eV", "methods_and_checks": ["A threshold is the least energy that an electron has to bring for the parts at rest, with no barrier or resonance calculated, and a negative one means that the step gives out energy. Single points in PySCF, in a triple-zeta basis with diffuse functions (quadruple zeta for CCSD(T)), on ωB97X-D3(BJ) structures, with a shared spin–orbit shift and, unless the value is vertical, zero-point energy. A member may never have been made. Each ion has the lowest form that any start reached. Other isomers weren't searched for, and may lie lower. The check that follows covers only the members that are marked as within it. On 16 measured thresholds of dissociative ionisation (of halomethanes, three hydrides and three carbonyls), ωB97M-V is off by a mean of 0.25 eV (2.1%), which passes the limit of 3% that was set beforehand, as do its trends."], "members": [{"member": "e⁻ + Ru(Me-amd) → Ru⁺ + Me-amd + 2 e⁻", "note": "The doublet of Ru(Me-amd) lies too close to its quartet to be sure of its spin. One determinant may give only part of the spin–orbit lowering of the free Ru⁺, so thresholds that produce it may be too high.", "ωB97M-V": 9.85, "PBE0-D3(BJ)": 9.98, "r²SCAN-D4": 10.22, "B2GP-PLYP-D3(BJ)": 10.12, "CCSD(T)": 10.11}, {"member": "e⁻ + Ru(Me-amd)(CO) → Ru(CO)⁺ + Me-amd + 2 e⁻", "ωB97M-V": 10.82, "PBE0-D3(BJ)": 10.95, "r²SCAN-D4": 11.16, "B2GP-PLYP-D3(BJ)": 11.31}, {"member": "e⁻ + Ru(Me-amd)(CO)2 → Ru(CO)2⁺ + Me-amd + 2 e⁻", "ωB97M-V": 11.22, "PBE0-D3(BJ)": 11.4, "r²SCAN-D4": 11.51, "B2GP-PLYP-D3(BJ)": 11.85}], "agreement": {"margin": 0.05, "all methods": {"on_each_member's_sign": {"agree": 3, "disagree": 0}, "on_each_pair's_order": {"agree": 3, "disagree": 0}}, "PBE0-D3(BJ) against ωB97M-V": {"on_each_member's_sign": {"agree": 3, "disagree": 0}, "on_each_pair's_order": {"agree": 3, "disagree": 0}, "mean_difference": 0.147, "mean_absolute_difference_as_percent_of_the_mean_size": 1.4, "mean_absolute_difference_in_changes_between_members_as_percent_of_their_mean_size": 3.6}, "r²SCAN-D4 against ωB97M-V": {"on_each_member's_sign": {"agree": 3, "disagree": 0}, "on_each_pair's_order": {"agree": 3, "disagree": 0}, "mean_difference": 0.333, "mean_absolute_difference_as_percent_of_the_mean_size": 3.1, "mean_absolute_difference_in_changes_between_members_as_percent_of_their_mean_size": 5.8}, "B2GP-PLYP-D3(BJ) against ωB97M-V": {"on_each_member's_sign": {"agree": 3, "disagree": 0}, "on_each_pair's_order": {"agree": 3, "disagree": 0}, "mean_difference": 0.463, "mean_absolute_difference_as_percent_of_the_mean_size": 4.4, "mean_absolute_difference_in_changes_between_members_as_percent_of_their_mean_size": 26.3}}}, {"quantity": "the threshold at 0 K of dissociative attachment, with the electron on what remains, in eV", "methods_and_checks": ["A threshold is the least energy that an electron has to bring for the parts at rest, with no barrier or resonance calculated, and a negative one means that the step gives out energy. Single points in PySCF, in a triple-zeta basis with diffuse functions (quadruple zeta for CCSD(T)), on ωB97X-D3(BJ) structures, with a shared spin–orbit shift and, unless the value is vertical, zero-point energy. A member may never have been made. Each ion has the lowest form that any start reached. Other isomers weren't searched for, and may lie lower. Thresholds of attachment aren't checked against measurements."], "members": [{"member": "e⁻ + Ru(Me-amd) → Ru⁻ + Me-amd", "note": "The doublet of Ru(Me-amd) lies too close to its quartet to be sure of its spin. One determinant may give only part of the spin–orbit lowering of the free Ru⁻, so thresholds that produce it may be too high.", "ωB97M-V": 2.03, "PBE0-D3(BJ)": 1.89, "r²SCAN-D4": 1.86, "B2GP-PLYP-D3(BJ)": 2.11, "CCSD(T)": 1.87}, {"member": "e⁻ + Ru(Me-amd)(CO) → Ru(CO)⁻ + Me-amd", "note": "In the reference determinant of B2GP-PLYP-D3(BJ), Ru(CO)⁻ is a mixture of spins (⟨S²⟩ is 1.43, against 0.75 for a pure doublet), which makes B2GP-PLYP-D3(BJ) less sure.", "ωB97M-V": 2.51, "PBE0-D3(BJ)": 2.33, "r²SCAN-D4": 2.16, "B2GP-PLYP-D3(BJ)": 2.55}, {"member": "e⁻ + Ru(Me-amd)(CO)2 → Ru(CO)2⁻ + Me-amd", "ωB97M-V": 2.83, "PBE0-D3(BJ)": 2.59, "r²SCAN-D4": 2.41, "B2GP-PLYP-D3(BJ)": 2.65}], "agreement": {"margin": 0.05, "all methods": {"on_each_member's_sign": {"agree": 3, "disagree": 0}, "on_each_pair's_order": {"agree": 3, "disagree": 0}}, "PBE0-D3(BJ) against ωB97M-V": {"on_each_member's_sign": {"agree": 3, "disagree": 0}, "on_each_pair's_order": {"agree": 3, "disagree": 0}, "mean_difference": -0.187, "mean_absolute_difference_as_percent_of_the_mean_size": 7.6, "mean_absolute_difference_in_changes_between_members_as_percent_of_their_mean_size": 12.5}, "r²SCAN-D4 against ωB97M-V": {"on_each_member's_sign": {"agree": 3, "disagree": 0}, "on_each_pair's_order": {"agree": 3, "disagree": 0}, "mean_difference": -0.313, "mean_absolute_difference_as_percent_of_the_mean_size": 12.8, "mean_absolute_difference_in_changes_between_members_as_percent_of_their_mean_size": 31.3}, "B2GP-PLYP-D3(BJ) against ωB97M-V": {"on_each_member's_sign": {"agree": 3, "disagree": 0}, "on_each_pair's_order": {"agree": 3, "disagree": 0}, "mean_difference": -0.02, "mean_absolute_difference_as_percent_of_the_mean_size": 4.1, "mean_absolute_difference_in_changes_between_members_as_percent_of_their_mean_size": 32.5}}}]}